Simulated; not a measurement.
{"series": "Exchange of H in PH2(tBu) with a co-reactant, in the gas", "what_changes": "the co-reactant", "about": "These values are gathered from the members' own records, and the series may have further members that aren't given here. A pair of members is compared in the methods that have both. The methods disagree on it if two put it in opposite orders, each by more than any stated margin, and it's otherwise too close to tell if one is within that margin. Signs are counted likewise. A percentage is null where the mean size is within the margin. Agreement between methods doesn't show that they're right.", "quantities": [{"quantity": "the reaction's enthalpy at 298 K, in kJ/mol", "methods_and_checks": ["Single points, in Gaussian bases, on PBE0-D3(BJ) structures, with shared vibrational and spin–orbit terms. CCSD(T) is in a triple-zeta basis, with MP2's correction to quadruple zeta. A member may never have been made. The check that follows covers only the members that are marked as within it. On 30 measured exchange enthalpies (nearly all the mean, per ligand, of replacing all of a centre's halides, methyls or hydrides with HF or water), ωB97M-V is off by a mean of 5 kJ/mol (11%), and passes the marks that were set beforehand."], "members": [{"member": "HF, which leaves F on the centre and gives H–H", "note": "It's within the check.", "ωB97M-V": -16.7, "PBE0-D3(BJ)": -5.2, "r²SCAN-D4": -17.3, "ωB97M(2)": -12.5, "CCSD(T)": -8.8}, {"member": "NH3, which leaves NH2 on the centre and gives H–H", "ωB97M-V": 18.6, "PBE0-D3(BJ)": 22.8, "r²SCAN-D4": 19.6, "ωB97M(2)": 20.7, "CCSD(T)": 21.7}, {"member": "H2O, which leaves OH on the centre and gives H–H", "ωB97M-V": 5.9, "PBE0-D3(BJ)": 13.4, "r²SCAN-D4": 4.7, "ωB97M(2)": 7.9, "CCSD(T)": 9.6}], "agreement": {"margin": 4.0, "all methods": {"on_each_member's_sign": {"agree": 3, "disagree": 0}, "on_each_pair's_order": {"agree": 3, "disagree": 0}}, "PBE0-D3(BJ) against ωB97M-V": {"on_each_member's_sign": {"agree": 3, "disagree": 0}, "on_each_pair's_order": {"agree": 3, "disagree": 0}, "mean_difference": 7.73, "mean_absolute_difference_as_percent_of_the_mean_size": 56.3, "mean_absolute_difference_in_changes_between_members_as_percent_of_their_mean_size": 20.7}, "r²SCAN-D4 against ωB97M-V": {"on_each_member's_sign": {"agree": 3, "disagree": 0}, "on_each_pair's_order": {"agree": 3, "disagree": 0}, "mean_difference": -0.267, "mean_absolute_difference_as_percent_of_the_mean_size": 6.8, "mean_absolute_difference_in_changes_between_members_as_percent_of_their_mean_size": 6.2}, "ωB97M(2) against ωB97M-V": {"on_each_member's_sign": {"agree": 3, "disagree": 0}, "on_each_pair's_order": {"agree": 3, "disagree": 0}, "mean_difference": 2.77, "mean_absolute_difference_as_percent_of_the_mean_size": 20.1, "mean_absolute_difference_in_changes_between_members_as_percent_of_their_mean_size": 6.2}, "CCSD(T) against ωB97M-V": {"on_each_member's_sign": {"agree": 3, "disagree": 0}, "on_each_pair's_order": {"agree": 3, "disagree": 0}, "mean_difference": 4.9, "mean_absolute_difference_as_percent_of_the_mean_size": 35.7, "mean_absolute_difference_in_changes_between_members_as_percent_of_their_mean_size": 13.6}}}, {"quantity": "the saddle point's enthalpy over the separate reactants at 298 K, in kJ/mol", "methods_and_checks": ["Single points, in Gaussian bases, on PBE0-D3(BJ) structures, with shared vibrational and spin–orbit terms. CCSD(T) is in a triple-zeta basis, with MP2's correction to quadruple zeta. A member may never have been made. The check that follows covers only the members that are marked as within it. A check on 9 measured activation energies (of β-hydride elimination from alkyls of B, Al and Ga, and of the decay of SiH4, Si2H6 and GeH4) missed its marks, as only 5 gave a saddle in PBE0. With ωB97M-V added for such saddles, 9 of the same cases give one, and ωB97M-V is off by a mean of 10 kJ/mol (6.3%), and most on Si2H6, whose saddle lies under its products. Its changes between like molecules are 83% off, and too few are clear for a verdict. Any complex of the two reactants isn't calculated here. Where a Lewis acid meets a base such as NH3 or H2O, the barrier from their complex can be higher by 100 kJ/mol or more."], "members": [{"member": "HF, which leaves F on the centre and gives H–H", "ωB97M-V": 232.9, "PBE0-D3(BJ)": 230.3, "r²SCAN-D4": 217.9, "ωB97M(2)": 241.6, "CCSD(T)": 251.5}, {"member": "NH3, which leaves NH2 on the centre and gives H–H", "ωB97M-V": 247.1, "PBE0-D3(BJ)": 230.6, "r²SCAN-D4": 230.9, "ωB97M(2)": 253.6, "CCSD(T)": 255.9}, {"member": "H2O, which leaves OH on the centre and gives H–H", "ωB97M-V": 253.6, "PBE0-D3(BJ)": 243.4, "r²SCAN-D4": 236.5, "ωB97M(2)": 261.6, "CCSD(T)": 266.2}], "agreement": {"margin": 4.0, "all methods": {"on_each_member's_sign": {"agree": 3, "disagree": 0}, "on_each_pair's_order": {"agree": 2, "disagree": 0, "too_close_to_tell": 1}}, "PBE0-D3(BJ) against ωB97M-V": {"on_each_member's_sign": {"agree": 3, "disagree": 0}, "on_each_pair's_order": {"agree": 2, "disagree": 0, "too_close_to_tell": 1}, "mean_difference": -9.77, "mean_absolute_difference_as_percent_of_the_mean_size": 4.0, "mean_absolute_difference_in_changes_between_members_as_percent_of_their_mean_size": 67.1}, "r²SCAN-D4 against ωB97M-V": {"on_each_member's_sign": {"agree": 3, "disagree": 0}, "on_each_pair's_order": {"agree": 3, "disagree": 0}, "mean_difference": -16.1, "mean_absolute_difference_as_percent_of_the_mean_size": 6.6, "mean_absolute_difference_in_changes_between_members_as_percent_of_their_mean_size": 10.1}, "ωB97M(2) against ωB97M-V": {"on_each_member's_sign": {"agree": 3, "disagree": 0}, "on_each_pair's_order": {"agree": 3, "disagree": 0}, "mean_difference": 7.73, "mean_absolute_difference_as_percent_of_the_mean_size": 3.2, "mean_absolute_difference_in_changes_between_members_as_percent_of_their_mean_size": 10.6}, "CCSD(T) against ωB97M-V": {"on_each_member's_sign": {"agree": 3, "disagree": 0}, "on_each_pair's_order": {"agree": 3, "disagree": 0}, "mean_difference": 13.3, "mean_absolute_difference_as_percent_of_the_mean_size": 5.5, "mean_absolute_difference_in_changes_between_members_as_percent_of_their_mean_size": 47.3}}}]}